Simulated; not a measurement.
{"property": "core-level binding energies and their shifts (XPS)", "surface": "Ir(111), with a quarter layer of O in fcc hollows (2×2)", "species": "SiH2Cl2 (dichlorosilane), after a reaction on the surface. It is split into ClHSi (bonded to the surface's Ir and O), OH (with O from the slab, with no bond to the surface) and Cl (bonded to the surface's Ir). Within the adsorbate 1 Si–H and 1 Si–Cl bonds opened. Within the slab 3 Ir–O bonds opened.", "structure_from": "r²SCAN+rVV10 in our DFT code relaxed it, after a search with a learned potential. That search was for the whole adsorbate and met this product on the way, so other products may lie lower, and the barrier to it wasn't calculated. In that functional it lies at -3.30 eV from the clean slab and the free adsorbate.", "series": ["Core levels of the products of the adsorption of the chlorosilanes on Ir(111), with a quarter layer of O in fcc hollows (2×2), changing the number of Cl", "Core levels of the products of the adsorption of the disubstituted silanes, SiH2X2, on Ir(111), with a quarter layer of O in fcc hollows (2×2), changing the group X", "Core levels of the products of the adsorption of SiH2Cl2 on metals with adsorbed O, changing the metal, with its usual cover of O"], "slab": "The slab was cut from the bulk crystal, with 4 atomic layers. The lowest 2 are held at the bulk's places. Here its cell has 64 Ir, 4 O, Si, 2 H and 2 Cl in all, on 1.02 nm², which makes 0.98 of the added species per nm².", "definition": "A binding energy is the energy that takes one electron out of that atom's core shell, with the other electrons relaxed and the nuclei held, as in the main line of an X-ray photoelectron spectrum (XPS). It counts from the Fermi level. For a shift from a gas, the clean face's work function is added. A shift is this line less the other, so that a positive one is a higher binding energy. Its initial-state part is the change in the depth of the shell's Kohn–Sham level without a hole, and its final-state part is the rest, which is negative where the hole is better screened. Satellites, multiplets and vibrations are left out.", "method": "Plane-wave PAW DFT in VASP 6.6.1, in r²SCAN, RPBE and PBEsol, all on that one structure, with a cutoff of 450 eV, real-space projectors, Gaussian smearing of 0.15 eV, a shifted 3×3 mesh, and the Coulomb kernel cut off across the vacuum. The PAW files are Ir, O, Si_GW, H and Cl_GW. Each energy is the difference of two self-consistent total energies, with and without the hole (ΔSCF). The hole is spherical and has no spin, and the rest of the core is frozen. The runs have no spin. The electron goes to the Fermi level. Our own classical correction, for a charge and its mirror image with the calculated dipole, takes out the repulsion of the hole's periodic images. Charges are Bader's, from critic2, and count the hole's own. They're only a rough guide to a shift, since a hole makes its atom's basin swell, and the border between two atoms of one element moves easily. So a species' gain of Bader electrons overstates what the hole draws from the slab, most of all where its atom is bonded to the surface. A bond here is a distance within about 0.4 Å of the sum of two covalent radii. For H that is 0.3 Å, so a line's fragment may be named without an H that bridges to the surface.", "scale": "The calculation gives only differences, so each functional is made to match one measured line of each element, which no shift depends on: Si 2p3/2 at 107.1 eV in SiH4 gas (our estimate from the 107.3 eV that Ozaki et al., 2016 give for Si 2p, which we take for the doublet's centre); Cl 2p3/2 at 207.39 eV in HCl gas (as given by Beach, 1985); O 1s at 539.9 eV in H2O gas (as given by Ozaki et al., 2016); Ir 4f7/2 at 60.8 eV from the Fermi level in iridium (as given by the X-Ray Data Booklet).", "known_errors": "Our lab check was on faces of metals, clean and with atoms or small molecules. r²SCAN missed 19 measured shifts of the substrate's own top atoms by 0.07 eV on average, or 20% of their mean size (RPBE by 0.06 eV and PBEsol by 0.06 eV), and by 0.1 at most, and had the right sign in 15 of the 15 of 0.2 eV or more. It missed 34 binding energies by 0.20 eV on average, or 0.05% (RPBE by 0.26 eV and PBEsol by 0.27 eV), and by 0.7 at most. In a change of those from one species or surface to another it missed by 0.29 eV, or 23% of the changes' mean size. That met our own marks. It had no case like this one, with such a species on this sort of substrate, so these values' errors may be larger. On the molecules by which we chose the PAW files, r²SCAN's shifts differed on average from those of all-electron PySCF, whose whole core relaxes, by 0.18 eV for Si (7%; 6 molecules; 0.11 eV in the final-state part alone), 0.09 eV for Cl (3%; 7 molecules; 0.03 eV in the final-state part alone) and 0.03 eV for O (2%; 8 molecules; 0.05 eV in the final-state part alone). No all-electron calculation has tested the frozen core of Ir. In tests on Al, Cu or Ru, a line moved by 0.02 eV on average and 0.07 at most with the holes twice as far apart, at the same coverage (6 holes, in PBEsol); by 0.01 eV on average and 0.02 at most with a finer k-mesh (6 holes, in PBEsol); by 0.04 eV on average and 0.14 at most with a cutoff of 600 eV and exact projectors (6 holes, in r²SCAN). At the top of a tall species the holes' distance moved one by 0.11 eV. No thicker slab of a metal was tested. No shift of a surface species from a free molecule was checked against measurements, and such a one also has the error of the face's vacuum level. The lines are for this coverage, and include the field of the species in the other cells. In three PBEsol tests outside metals, a quarter of the coverage moved a line by 0.14 to 0.37 eV, or 14 to 27% of the species' change to the vacuum level. A line also depends on its structure: bonds 0.02 Å shorter moved one molecule's Hf 4f by 0.22 eV.", "substrate": {"about": "Its own lines are of a hole in a supercell of 64 atoms of the bulk crystal, at the slab's calculated lattice. The scales' crystals have lattices of their own, so even a pure metal's line can differ a little from the one that sets its scale.", "binding_energy_eV": {"Ir 4f7/2": {"r²SCAN": 60.81, "RPBE": 60.81, "PBEsol": 60.81}}, "clean_face's_work_function_eV": {"r²SCAN": 5.71, "RPBE": 5.47, "PBEsol": 5.73}, "work_function_with_the_species_in_r²SCAN_eV": 5.77}, "lines": [{"line": "Si 2p3/2", "atom": "Si1", "which_is": "Si in ClHSi, bonded to H and Cl, and to O and Ir of the surface", "atoms_like_it_with_itself": 1, "bond_lengths_ang": {"H": [1.48], "Cl": [2.21], "surface O": [1.64], "surface Ir": [2.32]}, "height_over_the_clean_face's_outermost_heavy_atom_ang": 1.1, "binding_energy_eV": {"r²SCAN": 100.38, "RPBE": 100.41, "PBEsol": 100.4}, "shifts": [{"from": "free SiH2Cl2's Si bonded to 2 H and 2 Cl", "eV": {"r²SCAN": -2.76, "RPBE": -2.81, "PBEsol": -2.6}, "initial-state_part_in_r²SCAN_eV": 0.01, "final-state_part_in_r²SCAN_eV": -2.77}], "in_r²SCAN": {"bader_charge_without_and_with_the_hole_e": [2.56, 1.73], "species'_gain_of_bader_electrons_with_the_hole": 1.34, "correction_for_the_hole's_images_already_included_eV": -0.02}}, {"line": "Cl 2p3/2", "atom": "Cl2", "which_is": "Cl, bonded to Ir of the surface", "atoms_like_it_with_itself": 1, "bond_lengths_ang": {"surface Ir": [2.34]}, "height_over_the_clean_face's_outermost_heavy_atom_ang": 1.2, "binding_energy_eV": {"r²SCAN": 197.15, "RPBE": 197.28, "PBEsol": 197.34}, "shifts": [{"from": "free SiH2Cl2's Cl bonded to Si", "eV": {"r²SCAN": -3.59, "RPBE": -3.63, "PBEsol": -3.38}, "initial-state_part_in_r²SCAN_eV": -0.23, "final-state_part_in_r²SCAN_eV": -3.36}], "in_r²SCAN": {"bader_charge_without_and_with_the_hole_e": [-0.45, 0.03], "species'_gain_of_bader_electrons_with_the_hole": 0.6, "correction_for_the_hole's_images_already_included_eV": -0.02}}, {"line": "Cl 2p3/2", "atom": "Cl3", "which_is": "Cl in ClHSi, bonded to Si, and to Ir of the surface", "atoms_like_it_with_itself": 1, "bond_lengths_ang": {"Si": [2.21], "surface Ir": [2.46]}, "height_over_the_clean_face's_outermost_heavy_atom_ang": 1.2, "binding_energy_eV": {"r²SCAN": 198.67, "RPBE": 198.74, "PBEsol": 198.75}, "shifts": [{"from": "free SiH2Cl2's Cl bonded to Si", "eV": {"r²SCAN": -2.07, "RPBE": -2.17, "PBEsol": -1.97}, "initial-state_part_in_r²SCAN_eV": 1.0, "final-state_part_in_r²SCAN_eV": -3.07}], "in_r²SCAN": {"bader_charge_without_and_with_the_hole_e": [-0.58, -0.03], "species'_gain_of_bader_electrons_with_the_hole": 0.66, "correction_for_the_hole's_images_already_included_eV": -0.03}}, {"line": "O 1s", "atom": "O4", "which_is": "surface O bonded to H, and to Si of the species", "atoms_like_it_with_itself": 1, "bond_lengths_ang": {"H": [0.96], "species Si": [1.64]}, "height_over_the_clean_face's_outermost_heavy_atom_ang": 2.0, "binding_energy_eV": {"r²SCAN": 531.23, "RPBE": 531.25, "PBEsol": 531.26}, "in_r²SCAN": {"bader_charge_without_and_with_the_hole_e": [-1.47, null], "correction_for_the_hole's_images_already_included_eV": -0.07}}, {"line": "Ir 4f7/2", "atom": "Ir5", "which_is": "surface Ir bonded to 9 Ir, and to Si of the species", "atoms_like_it_with_itself": 1, "bond_lengths_ang": {"Ir": "2.68 to 2.75", "species Si": [2.32]}, "height_over_the_clean_face's_outermost_heavy_atom_ang": -1.2, "binding_energy_eV": {"r²SCAN": 60.56, "RPBE": 60.56, "PBEsol": 60.54}, "shifts": [{"from": "the substrate's own line", "eV": {"r²SCAN": -0.25, "RPBE": -0.25, "PBEsol": -0.27}, "initial-state_part_in_r²SCAN_eV": -0.46, "final-state_part_in_r²SCAN_eV": 0.21}], "in_r²SCAN": {"bader_charge_without_and_with_the_hole_e": [-0.57, -0.69], "correction_for_the_hole's_images_already_included_eV": 0.0}}, {"line": "Ir 4f7/2", "atom": "Ir6", "which_is": "surface Ir bonded to 9 Ir, and to Cl of the species", "atoms_like_it_with_itself": 2, "bond_lengths_ang": {"Ir": "2.69 to 2.75", "species Cl": [2.46]}, "height_over_the_clean_face's_outermost_heavy_atom_ang": -1.2, "binding_energy_eV": {"r²SCAN": 60.48, "RPBE": 60.48, "PBEsol": 60.5}, "shifts": [{"from": "the substrate's own line", "eV": {"r²SCAN": -0.33, "RPBE": -0.32, "PBEsol": -0.31}, "initial-state_part_in_r²SCAN_eV": -0.37, "final-state_part_in_r²SCAN_eV": 0.04}], "in_r²SCAN": {"bader_charge_without_and_with_the_hole_e": [0.08, -0.08], "range_of_the_like_atoms'_initial-state_shifts_from_this_one_eV": [0.0, 0.08], "correction_for_the_hole's_images_already_included_eV": 0.0}}], "agreement_of_the_functionals": {"shifts_whose_sign_they_agree_on": 5, "shifts_whose_sign_they_disagree_on": 0, "their_mean_span": "0.14 eV, or 8% of the shifts' mean size"}, "clean_face's_top_atoms'_binding_energies_in_r²SCAN_eV": ["O bonded to 3 Ir, 0.0 Å deep: 530.22", "Ir bonded to O and 9 Ir, 1.2 Å deep: 60.71", "Ir bonded to 9 Ir, 1.3 Å deep: 60.08", "Ir bonded to 12 Ir, 3.4 Å deep: 60.88"], "structure": {"about": "In Å, with z along the outward normal. The atoms with lines are numbered, and the rest of the species and the slab's nearest atoms follow.", "cell_ang": [[10.844, 0.0, 0.0], [-5.422, 9.391, 0.0], [0.0, 0.0, 20.0]], "atoms": ["Si1 0.00 0.00 0.00", "Cl2 -1.58 2.69 0.05", "Cl3 1.08 -1.91 0.14", "O4 -1.32 -0.43 0.86", "Ir5 -0.15 0.31 -2.30", "Ir6 1.18 -2.03 -2.31", "H 0.92 0.87 0.77", "H -1.97 0.27 0.96", "Ir -1.52 2.64 -2.29", "Ir 2.53 0.36 -2.31", "Ir -0.15 -1.25 -4.53", "Ir 1.22 2.63 -2.31", "Ir 1.20 -3.59 -4.52", "Ir 1.20 1.10 -4.53", "Ir 2.54 -1.25 -4.53", "Ir -1.51 1.11 -4.51", "Ir -0.23 -4.36 -2.31", "Ir -1.55 -2.05 -2.38", "Ir 2.61 -4.34 -2.31", "Ir 3.93 -2.09 -2.30", "Ir -2.90 0.31 -2.39", "O 1.20 -5.15 -1.10", "O 1.18 4.25 -1.07", "O 3.91 -0.48 -1.07", "Ir -4.25 2.60 -2.30"]}, "run_times": ["the ground state of a slab in VASP, in PBEsol and then RPBE and then r²SCAN (73 atoms): 2,610 s on 16 vCPUs (AMD EPYC).", "a core hole of a slab in VASP, in PBEsol and then RPBE and then r²SCAN, 6 runs (73 atoms): 1,847 to 3,926 s each on 16 vCPUs (AMD EPYC, Intel Xeon)."]}